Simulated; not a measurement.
{"defect": "a vacancy of O", "place": "4.5 Å from the electrode's outer plane at interface 1, in the amorphous HfO₂", "stack": "amorphous HfO₂ and amorphous SiO₂ between TiN(001) electrodes with 1.7 more O per nm²", "series": ["A vacancy of O, in a stack of amorphous HfO₂ and amorphous SiO₂ between TiN(001) electrodes with 1.7 more O per nm², by its depth"], "model": "The clean cell has 311 atoms and an area of 116 Å², with sides of 10.8 and 10.8 Å. It repeats the electrode and the oxide with no vacuum, so it's a shorted capacitor with two interfaces, whose outer planes of metal are 23.0 Å apart. The amorphous HfO₂ lies at interface 1 and reaches 12.2 Å from it, and the amorphous SiO₂ at interface 2. The electrode is 5 atomic planes of rock-salt TiN(001). It has r²SCAN's lattice. The oxide has 2 O atoms beyond its formula for each interface. So thin a glass lies partly in layers along the electrodes. The clean stack has fields of its own, which a charged defect feels: its bands fall towards the boundary between the oxides from both sides, by about 1.2 eV through the SiO₂. The learned potential PET-MAD melted the oxide and cooled it over 19 ps to its bulk's density, with springs that kept the electrode whole, the silica fully bonded and the layers from mixing. r²SCAN took the lowest of 3 such stacks, tried 56 local disturbances on it (none of the last round lowered it by over 0.06 eV), and relaxed its atoms and period. It is one model, and a real interface has many structures. A barrier comes from a straight line through the oxide's inner potentials, extended towards the metal, though in a glass they can bend. ", "method": "Plane-wave PAW DFT, with waves that fade out about a cutoff of 510 eV and end at 561, a shifted 2×2×1 k-mesh and 0.2 eV of Gaussian smearing, extrapolated to none. The meta-GGA r²SCAN and the screened hybrid HSE06 each relaxed all the atoms, and the meta-GGA LAK is a single point on r²SCAN's structures. Each functional's last run had a search for lower electronic states, and a free spin unless a note says otherwise. A hybrid gives the oxide the widest gap of these, and is the least suited to the metal. The learned potential PET-MAD relaxed 8 starts at this site. r²SCAN relaxed 2 of the resulting forms and the unrelaxed site, and then the lowest with its ions moved as for a higher and a lower charge. HSE06 began from r²SCAN's lowest, from any near rival of another charge, from the unrelaxed site, and with those moves if a level lay near the Fermi level. Before r²SCAN's lowest form was chosen, another learned potential relaxed 64 distortions of the best so far, and r²SCAN relaxed 3 of the new forms that it gave. The lattice is the clean stack's. Every formation energy includes r²SCAN's step to a 4×4×1 mesh, which is −0.00 eV. The oxide's band edges are its bulk's in the same functional, lined up by the potential at its inner atoms. A glass's lie in the tails of its bands. The cell is neutral, so any charge on the defect comes from the electrodes, whose Fermi level sets it. Every value is for this cell's 8.6 × 10¹³ defects per cm², with no correction to a lone defect. Inside the oxide that density favours smaller charges, lowers a positive defect's levels and raises a negative one's. No value has vibrations or temperature.", "known_errors": "Against 10 measured barriers for electrons, in stacks with stoichiometric interfaces, HSE06 was 1.34 eV off on average (42% of their size), mostly too low. That failed our check, as it did no better between like cases than predicting no change. Against 8 measured barriers for electrons, in stacks with oxidised interfaces, HSE06 was 0.80 eV off on average (25% of their size), mostly too low. That failed our check, as it did no better between like cases than predicting no change. A defect's shift of the barrier had the measured sign in 9 of 9 cases in HSE06, as a median over sites, though 7 of those medians were under 0.1 eV. No formation energy or size of a shift was checked. Where this model's barriers differ from a real gate's, a defect inside the oxide can take another charge there, and its energy differs by about its charge times that. In r²SCAN, doubling the cell's area (at one k-point) lowered the formation energies of charged defects inside the oxide by 0.07 to 0.21 eV in HfO₂ (four cases, averaging 3.5% of their mean size) and by 0.4 to 0.5 eV in SiO₂ (three, 23%). It moved two in amorphous Al₂O₃ by −0.1 and +0.7 eV, the second of which had rebuilt the small cell's glass, and two at an interface by up to 0.06 eV. A harder search, from other random starts, agreed within 0.02 eV in 22 of 23 sampled cases, and lowered one O vacancy in a glass by 1.4 eV (23%). Both used only PET-MAD. Further starts from another learned potential lowered 5 of 50 cases by over 0.1 eV, by a median of 0.4 eV (19%) and up to 4.8, and the method says whether this case had those. No search annealed, so a lower form can still be missed, above all in a glass.", "notes": ["It's only metastable here: a relaxation in which the vacancy hopped or its surroundings rebonded gave a lower formation energy, of about 5.55 eV in r²SCAN.", "The barrier's shift is this form's, and not the defect's in general. In r²SCAN another form is 0.08 eV higher, and at this cell's density shifts it by −0.36 eV instead of −0.04."], "conventions": "A formation energy exchanges atoms with O₂ molecules. Edges and peaks count from the Fermi level, and the near atoms' places from the defect, with z rising through the oxide from interface 1 to 2. The barrier runs from the Fermi level to the oxide's conduction edge, and HSE06's is for its own relaxed stack. The bands' shift fades towards a far electrode because the two are shorted. The barrier's shift follows that of the bands back to the nearer interface, and a positive one raises the electrode's effective work function. A peak is one in the density of Kohn–Sham states on the oxide's atoms near the defect, between −5 and +2.8 eV, and isn't a charge transition level. An orbital of both spins that lay wholly on those atoms would count as two states. The energy of moving this site's O atom elsewhere is the vacancy's formation energy plus that of the O in its new place, in a separate cell with r²SCAN's structure, so the two don't interact. A negative scavenging energy means that the electrode's interior would take it. An O that is added at the interface often takes another's site and pushes that one along it or into the oxide, so its energy depends on this model's structure.", "the_site_in_the_clean_stack_in_r²SCAN": [{"atom": "O186", "bonds_angstrom": ["Hf 2.02", "Hf 2.07", "Hf 2.11"], "bader_charge": -1.34}], "formation_energy_eV": {"HSE06": 6.61, "LAK": 6.75, "r²SCAN": 6.83}, "scavenging_energies_eV": {"between the electrode's inner atoms": {"HSE06": 8.24, "LAK": 8.48, "r²SCAN": 8.36}, "in a vacancy of N that the electrode already has": {"HSE06": 2.63, "LAK": 2.26, "r²SCAN": 2.25}}, "shift_of_that_barrier_eV": {"HSE06": -0.05, "LAK": -0.03, "r²SCAN": -0.04}, "agreement_of_the_functionals": {"formation_energy": "the same sign in all, with a spread of 0.22 eV, or 3% of its mean size", "shift_of_the_barrier": "the same sign in all, with a spread of 0.02 eV"}, "relaxed_structure": {"HSE06": {"bonds_angstrom": {"Hf196": {"O142": 1.98, "O288": 2.05, "O151": 2.06, "O162": 2.1, "O210": 2.34, "Hf195": 3.46}, "Hf137": {"O145": 2.06, "O155": 2.07, "O203": 2.08, "O179": 2.09, "O175": 2.24}, "Hf195": {"O309": 2.03, "O180": 2.09, "O155": 2.1, "O165": 2.21, "O191": 2.39, "O166": 2.42, "Hf196": 3.46}}, "distances_across_the_vacancy_angstrom": {"Hf137–Hf195": {"now": 3.38, "clean": 3.36}, "Hf196–Hf195": {"now": 3.46, "clean": 3.56}, "Hf196–Hf137": {"now": 3.58, "clean": 3.64}}, "largest_move_of_a_host_atom_angstrom": {"within 5 Å": 0.23, "beyond": 0.18}, "near_atoms_angstrom": {"Hf196": [0.02, -1.56, 1.16], "Hf137": [-1.18, 1.69, 0.26], "Hf195": [1.8, 0.58, -0.89], "O155": [0.67, 2.3, -0.44], "O309": [1.0, -0.59, -2.34], "O142": [-1.91, -1.72, 0.79], "O191": [2.14, 0.89, 1.46], "O151": [-0.57, -0.41, 2.77], "O145": [-0.16, 2.13, 2.0], "O162": [1.03, -2.85, -0.14], "O175": [-2.15, 1.33, -1.72], "O179": [-2.78, 0.89, 1.34], "O180": [3.27, -0.73, -0.21], "O210": [1.92, -1.38, 2.52], "Hf143": [1.03, 0.82, 3.31], "Hf174": [1.06, -2.71, -2.25], "Hf235": [1.94, 3.02, 1.12], "O165": [2.38, 2.0, -2.48], "O288": [-0.03, -3.3, 2.25], "O166": [3.31, 2.37, -0.25], "O203": [-2.24, 3.42, -0.21]}}, "r²SCAN": {"bonds_angstrom": {"Hf196": {"O142": 1.96, "O288": 2.05, "O151": 2.07, "O162": 2.1, "O210": 2.35, "Hf195": 3.45}, "Hf137": {"O145": 2.06, "O179": 2.08, "O155": 2.09, "O203": 2.09, "O175": 2.23}, "Hf195": {"O309": 2.03, "O180": 2.09, "O155": 2.11, "O165": 2.2, "O191": 2.38, "O166": 2.45, "Hf196": 3.45}}, "distances_across_the_vacancy_angstrom": {"Hf137–Hf195": {"now": 3.38, "clean": 3.37}, "Hf196–Hf195": {"now": 3.45, "clean": 3.57}, "Hf196–Hf137": {"now": 3.56, "clean": 3.63}}, "largest_move_of_a_host_atom_angstrom": {"within 5 Å": 0.25, "beyond": 0.07}}}, "other_minima_without_the_electronic_search": {"HSE06": [{"eV_higher": 0.11, "spin_in_the_oxide_muB": 0.9}, {"eV_higher": 0.18}], "r²SCAN": [{"eV_higher": 0.08, "spin_in_the_oxide_muB": 0.9}, {"eV_higher": 0.23}, {"eV_higher": 0.52, "spin_in_the_oxide_muB": 0.9}]}, "electrons": {"HSE06": {"oxide_edges_nearest_the_defect_in_the_clean_stack_eV": {"valence": -4.23}, "those_edges_as_the_layer_of_defects_shifts_them_eV": {"valence": -4.23}, "peaks_that_it_adds_in_that_gap": [{"eV": -1.05, "state": "filled", "states_on_the_near_atoms": 1.7, "mostly_on": ["Hf196", "Hf195", "Hf137"]}], "bader_electrons_gained_by_the_electrode": 0.0, "bader_charges": {"Hf196": 2.21, "Hf137": 2.49, "Hf195": 2.3}, "their_changes_from_the_clean_stack": {"Hf196": -0.55, "Hf137": -0.29, "Hf195": -0.45}, "spin_on_the_near_atoms_muB": 0.0, "shift_of_the_oxide's_bands_eV_by_distance_from_that_interface": {"5 Å": 0.0, "9 Å": -0.02, "12 Å": -0.05, "15 Å": -0.03, "19 Å": -0.01}}, "LAK": {"oxide_edges_nearest_the_defect_in_the_clean_stack_eV": {"valence": -3.57}, "those_edges_as_the_layer_of_defects_shifts_them_eV": {"valence": -3.57}, "peaks_that_it_adds_in_that_gap": [{"eV": -0.88, "state": "filled", "states_on_the_near_atoms": 1.7, "mostly_on": ["Hf196", "Hf195", "Hf137"]}], "bader_electrons_gained_by_the_electrode": 0.01, "bader_charges": {"Hf196": 2.2, "Hf137": 2.49, "Hf195": 2.3}, "their_changes_from_the_clean_stack": {"Hf196": -0.57, "Hf137": -0.29, "Hf195": -0.44}, "spin_on_the_near_atoms_muB": 0.0, "shift_of_the_oxide's_bands_eV_by_distance_from_that_interface": {"5 Å": 0.0, "9 Å": -0.01, "12 Å": -0.03, "15 Å": -0.02, "19 Å": 0.0}}, "r²SCAN": {"oxide_edges_nearest_the_defect_in_the_clean_stack_eV": {"valence": -3.43}, "those_edges_as_the_layer_of_defects_shifts_them_eV": {"valence": -3.43}, "peaks_that_it_adds_in_that_gap": [{"eV": -0.72, "state": "filled", "states_on_the_near_atoms": 1.7, "mostly_on": ["Hf196", "Hf195", "Hf137"]}], "bader_electrons_gained_by_the_electrode": 0.01, "bader_charges": {"Hf196": 2.19, "Hf137": 2.43, "Hf195": 2.26}, "their_changes_from_the_clean_stack": {"Hf196": -0.52, "Hf137": -0.3, "Hf195": -0.44}, "spin_on_the_near_atoms_muB": 0.0, "shift_of_the_oxide's_bands_eV_by_distance_from_that_interface": {"5 Å": 0.0, "9 Å": -0.02, "12 Å": -0.03, "15 Å": -0.02, "19 Å": -0.01}}}, "run_times": ["search of the defect's forms with the learned potential PET-MAD, 5 runs (310 to 312 atoms): 145 to 540 s each on 16 vCPUs (AMD EPYC, Intel Xeon).", "relaxation with r²SCAN, 16 runs (310 to 312 atoms): 142 to 1,490 s each on 16 vCPUs (AMD EPYC, Intel Xeon).", "single point with r²SCAN, 14 runs (310 to 312 atoms): 464 to 1,423 s each on 32 vCPUs (AMD EPYC).", "relaxation with r²SCAN, 8 runs (310 atoms): 793 to 2,058 s each on 32 vCPUs (AMD EPYC, Intel Xeon).", "relaxations with a learned potential, and not DFT, 5 runs (310 to 312 atoms): 9 to 16 s each on one shared H100.", "single point with HSE06, 4 runs (310 to 311 atoms): 249 to 355 s each on one H100.", "relaxation with HSE06, 4 runs (310 to 311 atoms): 56 to 135 s each on one H100.", "single point with HSE06, 4 runs (310 to 312 atoms): 262 to 483 s each on one H200.", "relaxation with HSE06, 2 runs (310 atoms): 65 to 84 s each on one H200.", "single point with LAK, 8 runs (310 to 312 atoms): 738 to 2,279 s each on 32 vCPUs (AMD EPYC, Intel Xeon).", "survey of an interstitial's places with the learned potential PET-MAD, 2 runs (312 atoms): 137 to 224 s each on 16 vCPUs (AMD EPYC).", "single point with PBEsol, 5 runs (310 to 312 atoms): 500 to 1,043 s each on 32 vCPUs (AMD EPYC)."]}